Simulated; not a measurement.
{"material": "amorphous Al₀.₆Ti₀.₄O₁.₇ on monolayer MoTe₂", "family": "amorphous insulators on monolayer channels", "design": {"channel": "MoTe2", "host": "Al", "guest": "Ti", "share": 0.4, "nitrogen": 0}, "what": "one periodic stack of amorphous Al₀.₆Ti₀.₄O₁.₇ and monolayer MoTe₂, with two interfaces", "formula": "Al34Mo12Ti23H8O101Te24", "method": "A stack is periodic, with one perfect trigonal prismatic sheet of 12 formula units between the two faces of a film of the insulator. The film was melted and quenched alone by the learned potential PET-MAD, with every mass set to 25 u, and four hydrogens on each face, which extra anions balance (two H₂O in an oxide). Restraints kept it within 21 Å, the anions apart, and each hydrogen on an anion near its face. That potential, with D3's dispersion, laid the sheet on the film and set the stack's height. Then r²SCAN+rVV10 relaxed its atoms for up to about eight steps at Γ, and r²SCAN at one other k-point lined up the sheet and the film's middle by the potentials at their atoms. The insulator's edges are medians over 6 cells of the glass alone, which PET-MAD quenched and r²SCAN relaxed. They are from PBE0 with 1/ε∞ of exact exchange, in one snapshot of PET-MAD's zero-point and 300 K vibrations. The sheet is cut from the 2H crystal, as r²SCAN+rVV10 relaxes that. Its edges are the free sheet's in HSE06, each moved as spin–orbit coupling moves r²SCAN's. The code is our DFT code, but for the crystal, the spin–orbit shifts and the glass's ε∞, which are VASP's.", "check_against_measurements": {"summary": "This method failed its check, against 20 barriers for holes by photoemission on MoS₂ and WS₂ of one or more layers. A change of insulator was 1.31 eV off (root mean square), where 0.5 was allowed and predicting no change gives 1.28. The values were 1.0 eV off, and the worst, one each of TiO₂ and ZnO, 2.5 eV. Three changes of channel on silica were 0.95 eV off, against 0.57. Six conduction edges by internal photoemission were from 0.4 eV too low to 1.4 eV too high. These figures are from before hydrogen was tethered to the anions in the melt. The channel's gap, which the barrier for electrons subtracts, is unchecked, as are the density, the permittivity and the bonds.", "properties": {}}, "caveats": ["The barriers rest on the dipoles of the film's faces, which the potential and the assumed amount of hydrogen set, and the standard errors leave that out. The potential feels no long-range field, and nothing keeps a film unpolarised. So a stack's barriers are for the film's middle, between faces whose own can differ by 2 eV. An insulator that is grown on a sheet may meet it quite differently, and its screening of the sheet's gap isn't included.", "A stack has a gap if r²SCAN gives it over 0.3 eV at its one k-point. The others are averaged in, and the mean is unsound if they are the majority.", "By our own rule, a cell is partly crystallised if its cations' strongest Bragg peak is over half a perfect crystal's. Glassy ones have 0.15 to 0.4 of it, and some lie between.", "The hybrid's gaps of these glasses can miss those of real films by about 2 eV either way. Silica's is 9.9 eV against a measured 8.9 (Afanas'ev and Stesmans, 2000).", "The quick quench leaves defects in some films, such as molecules of water, or silicon with under four anions."], "this_stack": {"electron_barrier_ev": 0.365, "hole_barrier_ev": 4.117, "r2scan_gap_at_one_k_point_ev": 0.534}, "mean_of_all_stacks": {"electron_barrier_ev": 0.632, "hole_barrier_ev": 3.848, "percent_with_a_gap": 100.0}, "partly_crystallised": false, "strongest_bragg_peak_of_the_cations": 0.177, "closest_pair_across_without_hydrogen": {"atoms": "Te–O", "angstrom": 3.03}, "hydrogens_on_no_anion": 0, "oxygens_with_two_or_more_hydrogens": 0, "quench_ps": 14.4, "structure_from_learned_potential": {"lattice_angstrom": [[12.271, 0.0, 0.0], [-6.135, 10.627, 0.0], [0.0, 0.0, 25.39]], "sites_fractional": [["Mo", 0.1644, 0.6685, 0.0652], ["Te", 0.831, 0.3343, 0.9937], ["Te", 0.83, 0.3335, 0.1354], ["Mo", 0.332, 0.0028, 0.0633], ["Te", 0.9973, 0.6664, 0.9942], ["Te", 0.9976, 0.6683, 0.1354], ["Mo", 0.1645, 0.1689, 0.0645], ["Te", 0.8317, 0.8348, 0.9931], ["Te", 0.8315, 0.8346, 0.1345], ["Mo", 0.3299, 0.5001, 0.0643], ["Te", 0.9978, 0.1682, 0.9935], ["Te", 0.9974, 0.1673, 0.1353], ["Mo", 0.4991, 0.8358, 0.0645], ["Te", 0.1623, 0.5014, 0.9949], ["Te", 0.1633, 0.5002, 0.1352], ["Mo", 0.4974, 0.3349, 0.0642], ["Te", 0.1638, 0.0019, 0.9933], ["Te", 0.1653, 0.0016, 0.1344], ["Mo", 0.6659, 0.6676, 0.0636], ["Te", 0.3305, 0.3344, 0.9935], ["Te", 0.3308, 0.3344, 0.1355], ["Mo", 0.831, 0.0015, 0.0641], ["Te", 0.4972, 0.6673, 0.9936], ["Te", 0.5001, 0.6675, 0.1333], ["Mo", 0.6639, 0.1673, 0.0643], ["Te", 0.3322, 0.8336, 0.9942], ["Te", 0.3322, 0.838, 0.1343], ["Mo", 0.8306, 0.5006, 0.0648], ["Te", 0.4985, 0.1688, 0.9929], ["Te", 0.4973, 0.1679, 0.1348], ["Mo", 0.998, 0.8344, 0.0641], ["Te", 0.665, 0.5005, 0.9931], ["Te", 0.6639, 0.5009, 0.1349], ["Mo", 0.9966, 0.3335, 0.0648], ["Te", 0.6643, 0.001, 0.9933], ["Te", 0.6646, 0.0016, 0.1354], ["O", 0.9244, 0.6681, 0.8488], ["O", 0.8521, 0.946, 0.5632], ["Al", 0.8803, 0.7136, 0.6891], ["O", 0.1723, 0.0232, 0.7217], ["O", 0.2782, 0.4971, 0.8903], ["O", 0.1241, 0.2542, 0.2679], ["Al", 0.1676, 0.181, 0.4994], ["Al", 0.4553, 0.2872, 0.6669], ["Al", 0.0897, 0.7178, 0.8507], ["O", 0.1479, 0.3476, 0.3777], ["Al", 0.774, 0.2712, 0.4784], ["Al", 0.8349, 0.5617, 0.7973], ["O", 0.6565, 0.3162, 0.5044], ["O", 0.3235, 0.0259, 0.6307], ["O", 0.7986, 0.7671, 0.6497], ["Al", 0.1134, 0.0044, 0.4174], ["Al", 0.0518, 0.7467, 0.431], ["O", 0.0376, 0.6799, 0.4934], ["O", 0.6592, 0.8864, 0.7811], ["O", 0.0107, 0.0178, 0.66], ["Al", 0.0417, 0.4872, 0.7915], ["Ti", 0.0959, 0.2142, 0.3381], ["Al", 0.4118, 0.5167, 0.6214], ["O", 0.8566, 0.5248, 0.553], ["O", 0.92, 0.4191, 0.4703], ["O", 0.0133, 0.6139, 0.3901], ["O", 0.234, 0.6592, 0.6591], ["Al", 0.2561, 0.5064, 0.3745], ["O", 0.6466, 0.954, 0.3699], ["O", 0.0037, 0.8483, 0.413], ["O", 0.8628, 0.0665, 0.8597], ["O", 0.9205, 0.5098, 0.7641], ["O", 0.1234, 0.5348, 0.5505], ["O", 0.2006, 0.9207, 0.5039], ["O", 0.4914, 0.1667, 0.6952], ["Ti", 0.1944, 0.4201, 0.5568], ["O", 0.5409, 0.4739, 0.4672], ["Ti", 0.7819, 0.1148, 0.3694], ["O", 0.8735, 0.0419, 0.7414], ["O", 0.3317, 0.5909, 0.5941], ["O", 0.8419, 0.1152, 0.6366], ["Ti", 0.2648, 0.6916, 0.5819], ["Ti", 0.6469, 0.9399, 0.4547], ["Ti", 0.8479, 0.955, 0.6304], ["Al", 0.5316, 0.3473, 0.8075], ["Ti", 0.6085, 0.2409, 0.351], ["O", 0.1651, 0.1212, 0.3668], ["O", 0.5559, 0.6665, 0.6211], ["O", 0.0938, 0.2254, 0.7179], ["O", 0.1125, 0.5911, 0.8435], ["Al", 0.1783, 0.0425, 0.651], ["O", 0.7816, 0.5448, 0.4537], ["O", 0.1744, 0.8219, 0.9007], ["O", 0.7422, 0.7243, 0.4801], ["O", 0.4246, 0.0216, 0.5218], ["Al", 0.3705, 0.6656, 0.4733], ["O", 0.7588, 0.1552, 0.7535], ["O", 0.2864, 0.0584, 0.4207], ["O", 0.9175, 0.784, 0.5346], ["Ti", 0.3393, 0.9538, 0.451], ["Ti", 0.3005, 0.048, 0.5565], ["O", 0.1052, 0.8229, 0.797], ["O", 0.6211, 0.9549, 0.5226], ["O", 0.3006, 0.3739, 0.5915], ["Ti", 0.755, 0.1751, 0.6027], ["O", 0.336, 0.7846, 0.336], ["Al", 0.519, 0.7338, 0.7784], ["Ti", 0.9412, 0.2341, 0.743], ["O", 0.3291, 0.5137, 0.5024], ["Al", 0.9497, 0.8078, 0.8087], ["O", 0.7077, 0.3439, 0.7299], ["Ti", 0.8373, 0.4412, 0.6828], ["Ti", 0.6079, 0.6432, 0.4366], ["O", 0.2822, 0.214, 0.6589], ["O", 0.0482, 0.0342, 0.4759], ["O", 0.7363, 0.3532, 0.405], ["O", 0.7986, 0.7964, 0.8348], ["O", 0.1097, 0.3691, 0.629], ["Al", 0.3776, 0.4255, 0.4647], ["O", 0.1127, 0.2793, 0.5206], ["O", 0.377, 0.5638, 0.3167], ["Ti", 0.4463, 0.4823, 0.729], ["O", 0.508, 0.2679, 0.4071], ["O", 0.7778, 0.5536, 0.668], ["O", 0.0386, 0.787, 0.6885], ["Al", 0.4878, 0.934, 0.5538], ["O", 0.4813, 0.0756, 0.3402], ["Al", 0.2029, 0.3061, 0.6599], ["Al", 0.4621, 0.4999, 0.3475], ["O", 0.9906, 0.5381, 0.6484], ["O", 0.6747, 0.5019, 0.813], ["Ti", 0.6151, 0.1855, 0.7495], ["Al", 0.3131, 0.6558, 0.2943], ["Al", 0.8774, 0.4931, 0.4203], ["O", 0.3223, 0.6838, 0.228], ["O", 0.3193, 0.4617, 0.6842], ["O", 0.7619, 0.3278, 0.6257], ["O", 0.7906, 0.9439, 0.4558], ["O", 0.6737, 0.5456, 0.5679], ["Ti", 0.0961, 0.4901, 0.6694], ["Al", 0.6283, 0.391, 0.447], ["O", 0.3496, 0.4788, 0.7855], ["O", 0.8389, 0.6931, 0.7597], ["O", 0.9283, 0.1256, 0.3502], ["O", 0.9431, 0.3529, 0.7012], ["Al", 0.6684, 0.6099, 0.6312], ["O", 0.1579, 0.5521, 0.7415], ["Ti", 0.4915, 0.9347, 0.3427], ["O", 0.2559, 0.6158, 0.4233], ["Ti", 0.078, 0.8154, 0.55], ["O", 0.1557, 0.7533, 0.5888], ["Al", 0.6978, 0.9967, 0.7253], ["O", 0.5178, 0.467, 0.6575], ["O", 0.5359, 0.9175, 0.2752], ["O", 0.2136, 0.8118, 0.4162], ["O", 0.4553, 0.7357, 0.711], ["Al", 0.5324, 0.7853, 0.6481], ["Ti", 0.4554, 0.0148, 0.6631], ["O", 0.5874, 0.6393, 0.7465], ["O", 0.8064, 0.2233, 0.5392], ["Ti", 0.68, 0.3888, 0.5725], ["Al", 0.1581, 0.8744, 0.732], ["Al", 0.3416, 0.2194, 0.3917], ["Ti", 0.8281, 0.9527, 0.809], ["O", 0.1286, 0.9648, 0.5881], ["O", 0.4381, 0.8431, 0.6157], ["Al", 0.679, 0.6523, 0.8044], ["O", 0.4651, 0.3463, 0.7434], ["O", 0.5548, 0.0076, 0.7173], ["O", 0.2839, 0.2685, 0.4493], ["O", 0.3939, 0.3382, 0.3407], ["O", 0.5342, 0.2981, 0.6055], ["O", 0.6183, 0.6078, 0.3689], ["Ti", 0.4017, 0.4944, 0.8516], ["O", 0.737, 0.2053, 0.3306], ["Al", 0.0414, 0.0585, 0.7293], ["O", 0.3769, 0.7335, 0.7984], ["O", 0.297, 0.8666, 0.7185], ["O", 0.575, 0.0704, 0.6075], ["O", 0.6817, 0.9029, 0.668], ["O", 0.5877, 0.3281, 0.3002], ["O", 0.5326, 0.7447, 0.4518], ["O", 0.5529, 0.2164, 0.8083], ["O", 0.4442, 0.3738, 0.8559], ["O", 0.9885, 0.964, 0.7901], ["O", 0.2839, 0.1736, 0.5385], ["O", 0.5465, 0.6536, 0.8389], ["O", 0.1723, 0.5618, 0.33], ["O", 0.362, 0.7732, 0.52], ["O", 0.3943, 0.5133, 0.4082], ["O", 0.7418, 0.139, 0.4383], ["O", 0.4671, 0.9378, 0.4266], ["Al", 0.8778, 0.896, 0.4984], ["O", 0.9953, 0.3262, 0.8015], ["Ti", 0.2954, 0.7157, 0.7243], ["Al", 0.799, 0.6258, 0.517], ["Al", 0.1906, 0.6786, 0.3776], ["Al", 0.9885, 0.531, 0.5228], ["H", 0.3888, 0.6755, 0.2119], ["H", 0.5091, 0.3316, 0.3082], ["H", 0.4764, 0.8961, 0.2468], ["H", 0.1329, 0.3318, 0.2549], ["H", 0.2135, 0.5153, 0.8783], ["H", 0.3239, 0.6935, 0.8286], ["H", 0.2311, 0.9064, 0.8894], ["H", 0.8998, 0.1566, 0.8548]]}, "structure_after_r2scan": {"lattice_angstrom": [[12.271, 0.0, 0.0], [-6.135, 10.627, 0.0], [0.0, 0.0, 25.39]], "sites_fractional": [["Mo", 0.17, 0.6827, 0.0634], ["Te", 0.8349, 0.3468, 0.9911], ["Te", 0.8334, 0.3457, 0.1337], ["Mo", 0.3354, 0.0158, 0.0611], ["Te", 0.0014, 0.6784, 0.9927], ["Te", 0.0012, 0.6813, 0.1332], ["Mo", 0.1687, 0.1814, 0.062], ["Te", 0.8367, 0.8479, 0.99], ["Te", 0.8361, 0.8476, 0.1324], ["Mo", 0.3329, 0.5121, 0.0621], ["Te", 0.0018, 0.1818, 0.9913], ["Te", 0.001, 0.1795, 0.1328], ["Mo", 0.504, 0.8495, 0.0626], ["Te", 0.1659, 0.5153, 0.9931], ["Te", 0.1668, 0.5126, 0.1335], ["Mo", 0.5026, 0.349, 0.0617], ["Te", 0.1682, 0.0156, 0.9907], ["Te", 0.1689, 0.0147, 0.1325], ["Mo", 0.6723, 0.6803, 0.061], ["Te", 0.3352, 0.3482, 0.9912], ["Te", 0.335, 0.3471, 0.1331], ["Mo", 0.8347, 0.0131, 0.0615], ["Te", 0.5017, 0.6798, 0.9917], ["Te", 0.5052, 0.6798, 0.1304], ["Mo", 0.6688, 0.1804, 0.0619], ["Te", 0.3379, 0.8475, 0.9921], ["Te", 0.3373, 0.8528, 0.1327], ["Mo", 0.8337, 0.5118, 0.0626], ["Te", 0.5028, 0.1822, 0.9907], ["Te", 0.5018, 0.1815, 0.1324], ["Mo", 0.0022, 0.8482, 0.0616], ["Te", 0.67, 0.5134, 0.9902], ["Te", 0.6686, 0.5138, 0.1331], ["Mo", 0.9997, 0.3465, 0.0627], ["Te", 0.6684, 0.0139, 0.9908], ["Te", 0.6701, 0.0149, 0.1333], ["O", 0.9235, 0.6666, 0.849], ["O", 0.8493, 0.9411, 0.5632], ["Al", 0.8787, 0.7101, 0.6891], ["O", 0.1689, 0.0193, 0.721], ["O", 0.2659, 0.486, 0.887], ["O", 0.1367, 0.2452, 0.2696], ["Al", 0.166, 0.1782, 0.5], ["Al", 0.4548, 0.2856, 0.669], ["Al", 0.0898, 0.7197, 0.8519], ["O", 0.1435, 0.3439, 0.3777], ["Al", 0.7702, 0.268, 0.4768], ["Al", 0.8338, 0.5597, 0.7982], ["O", 0.6545, 0.3142, 0.5063], ["O", 0.3221, 0.0245, 0.6301], ["O", 0.7963, 0.7641, 0.6503], ["Al", 0.1107, 0.0, 0.4184], ["Al", 0.0526, 0.7434, 0.4319], ["O", 0.0393, 0.6771, 0.4944], ["O", 0.6567, 0.884, 0.7809], ["O", 0.0094, 0.0173, 0.6591], ["Al", 0.0407, 0.487, 0.7925], ["Ti", 0.0929, 0.21, 0.3382], ["Al", 0.4107, 0.5134, 0.6221], ["O", 0.8563, 0.5246, 0.5539], ["O", 0.9191, 0.4163, 0.4719], ["O", 0.0126, 0.6095, 0.3914], ["O", 0.2346, 0.6553, 0.6598], ["Al", 0.2533, 0.5022, 0.374], ["O", 0.6423, 0.9457, 0.3703], ["O", 0.002, 0.8437, 0.4147], ["O", 0.8606, 0.0642, 0.8583], ["O", 0.9154, 0.5031, 0.7644], ["O", 0.1211, 0.5318, 0.5524], ["O", 0.1994, 0.9158, 0.5043], ["O", 0.4844, 0.1602, 0.6972], ["Ti", 0.1933, 0.4171, 0.5576], ["O", 0.5397, 0.4732, 0.4686], ["Ti", 0.7773, 0.1063, 0.3688], ["O", 0.8704, 0.0384, 0.741], ["O", 0.3298, 0.5864, 0.5942], ["O", 0.8409, 0.1123, 0.6355], ["Ti", 0.2643, 0.6887, 0.5826], ["Ti", 0.6452, 0.9367, 0.4553], ["Ti", 0.8459, 0.9528, 0.6304], ["Al", 0.5296, 0.3449, 0.8086], ["Ti", 0.6019, 0.234, 0.3543], ["O", 0.1608, 0.1183, 0.3692], ["O", 0.5539, 0.6644, 0.6213], ["O", 0.0915, 0.2222, 0.7185], ["O", 0.1125, 0.5931, 0.8432], ["Al", 0.1776, 0.0414, 0.6506], ["O", 0.7795, 0.5409, 0.4544], ["O", 0.1767, 0.8303, 0.8987], ["O", 0.7411, 0.7217, 0.4803], ["O", 0.4237, 0.0188, 0.5224], ["Al", 0.3689, 0.6632, 0.4734], ["O", 0.7572, 0.1531, 0.7527], ["O", 0.2836, 0.0566, 0.4228], ["O", 0.917, 0.7813, 0.5343], ["Ti", 0.3401, 0.952, 0.451], ["Ti", 0.2984, 0.0446, 0.556], ["O", 0.1019, 0.8191, 0.7956], ["O", 0.6195, 0.9495, 0.5235], ["O", 0.2997, 0.371, 0.5916], ["Ti", 0.7519, 0.1709, 0.6021], ["O", 0.344, 0.7824, 0.3377], ["Al", 0.5167, 0.7306, 0.7797], ["Ti", 0.9394, 0.2317, 0.7441], ["O", 0.3268, 0.5114, 0.5027], ["Al", 0.9471, 0.8043, 0.8088], ["O", 0.7022, 0.3369, 0.7273], ["Ti", 0.8368, 0.4374, 0.6833], ["Ti", 0.6066, 0.641, 0.4368], ["O", 0.2816, 0.2124, 0.6595], ["O", 0.0463, 0.0307, 0.4772], ["O", 0.7349, 0.3446, 0.4091], ["O", 0.7962, 0.7927, 0.8346], ["O", 0.1088, 0.366, 0.6295], ["Al", 0.3761, 0.4239, 0.4655], ["O", 0.1101, 0.2749, 0.5221], ["O", 0.3734, 0.5555, 0.3164], ["Ti", 0.4453, 0.4815, 0.7301], ["O", 0.5055, 0.2678, 0.4099], ["O", 0.7769, 0.5499, 0.6675], ["O", 0.0372, 0.7839, 0.687], ["Al", 0.4867, 0.9313, 0.554], ["O", 0.4684, 0.0731, 0.3473], ["Al", 0.2013, 0.3033, 0.6611], ["Al", 0.4599, 0.4948, 0.3479], ["O", 0.9906, 0.5372, 0.6492], ["O", 0.6729, 0.4993, 0.813], ["Ti", 0.6115, 0.181, 0.7503], ["Al", 0.3163, 0.6536, 0.2943], ["Al", 0.8761, 0.4892, 0.4214], ["O", 0.354, 0.71, 0.2318], ["O", 0.3178, 0.4594, 0.6846], ["O", 0.7654, 0.3261, 0.625], ["O", 0.7896, 0.9405, 0.455], ["O", 0.6724, 0.5443, 0.5681], ["Ti", 0.0954, 0.4878, 0.6696], ["Al", 0.6256, 0.3887, 0.4494], ["O", 0.3524, 0.4827, 0.7857], ["O", 0.8391, 0.6894, 0.7592], ["O", 0.9235, 0.1199, 0.3466], ["O", 0.9418, 0.3491, 0.7008], ["Al", 0.6663, 0.6076, 0.6316], ["O", 0.155, 0.5502, 0.7415], ["Ti", 0.4921, 0.9383, 0.3417], ["O", 0.2543, 0.6119, 0.4234], ["Ti", 0.0768, 0.8121, 0.551], ["O", 0.1583, 0.7538, 0.5898], ["Al", 0.6963, 0.9942, 0.7256], ["O", 0.5169, 0.4658, 0.6579], ["O", 0.5304, 0.9385, 0.2736], ["O", 0.2136, 0.8106, 0.4152], ["O", 0.453, 0.732, 0.7116], ["Al", 0.5304, 0.7826, 0.6487], ["Ti", 0.4517, 0.0111, 0.664], ["O", 0.587, 0.6379, 0.7475], ["O", 0.799, 0.2164, 0.538], ["Ti", 0.6815, 0.388, 0.574], ["Al", 0.155, 0.8709, 0.7313], ["Al", 0.338, 0.216, 0.393], ["Ti", 0.825, 0.949, 0.8091], ["O", 0.1266, 0.9629, 0.5878], ["O", 0.4361, 0.8394, 0.6156], ["Al", 0.6747, 0.6483, 0.8064], ["O", 0.4648, 0.345, 0.7436], ["O", 0.553, 0.0047, 0.7174], ["O", 0.2816, 0.2674, 0.4503], ["O", 0.39, 0.3326, 0.3415], ["O", 0.5378, 0.2984, 0.6086], ["O", 0.616, 0.6025, 0.3696], ["Ti", 0.3986, 0.4922, 0.8536], ["O", 0.7243, 0.1921, 0.3317], ["Al", 0.0384, 0.0549, 0.729], ["O", 0.3754, 0.7326, 0.7988], ["O", 0.2953, 0.8641, 0.7176], ["O", 0.572, 0.0669, 0.6083], ["O", 0.6797, 0.9013, 0.668], ["O", 0.5856, 0.3254, 0.3044], ["O", 0.5307, 0.7408, 0.4521], ["O", 0.5537, 0.2158, 0.8088], ["O", 0.4389, 0.3704, 0.8548], ["O", 0.9838, 0.9592, 0.7888], ["O", 0.2842, 0.1721, 0.5385], ["O", 0.5433, 0.6512, 0.8399], ["O", 0.1739, 0.563, 0.3296], ["O", 0.3599, 0.7693, 0.5204], ["O", 0.3918, 0.5089, 0.4084], ["O", 0.7398, 0.1334, 0.4381], ["O", 0.4685, 0.9352, 0.4296], ["Al", 0.8766, 0.8932, 0.4981], ["O", 0.9956, 0.3264, 0.8011], ["Ti", 0.2939, 0.7135, 0.7253], ["Al", 0.7965, 0.6237, 0.5173], ["Al", 0.1923, 0.6777, 0.3776], ["Al", 0.9873, 0.5282, 0.5239], ["H", 0.3915, 0.6734, 0.2097], ["H", 0.5053, 0.3262, 0.3117], ["H", 0.4786, 0.8716, 0.2485], ["H", 0.2194, 0.3009, 0.2552], ["H", 0.2073, 0.5152, 0.8781], ["H", 0.3231, 0.6967, 0.8296], ["H", 0.2336, 0.9148, 0.8873], ["H", 0.9052, 0.1548, 0.862]]}, "definitions": "The barrier for holes is the channel's valence edge less the insulator's, and that for electrons is the insulator's conduction edge less the channel's. By our own rule, the glass's valence edge passes over one filled level for every 20 anions, which in oxides usually puts it 0.2 to 0.7 eV under the highest, and with nitrogen can put it further. Its conduction edge passes over up to as many empty levels that are spread over fewer than ten atoms.", "run_times": ["r²SCAN and HSE06 on the channel in our DFT code, 2 runs (3 to 12 atoms): 17 to 235 s each on 16 vCPUs (AMD EPYC, Intel Xeon).", "melt, quench and vibrations of the glass with PET-MAD, 6 runs (116 atoms): 2,642 to 3,675 s each on 4 vCPUs (AMD EPYC).", "r²SCAN relaxation of the glass in our DFT code, 6 runs (116 atoms): 158 to 396 s each on 16 vCPUs (AMD EPYC, Intel Xeon).", "levels of the glass in our DFT code, once with HSE06 and twice with dielectric-dependent PBE0, 6 runs (116 atoms): 231 to 496 s each on 16 vCPUs (AMD EPYC, Intel Xeon).", "melt and quench of the film with PET-MAD, 16 runs (166 atoms): 1,756 to 3,753 s each on 4 vCPUs (AMD EPYC, Intel Xeon).", "relaxation of the sheet on the film with PET-MAD and D3, 16 runs (202 atoms): 472 to 1,254 s each on 4 vCPUs (AMD EPYC).", "r²SCAN+rVV10 relaxation of the stack in our DFT code, 16 runs (202 atoms): 132 to 558 s each on 16 vCPUs (AMD EPYC, Intel Xeon)."]}